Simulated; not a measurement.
{"formula": "BaZnS2", "space_group": "Pnma", "property": "electronic permittivity and Born charges", "method": {"name": "HSE06 perturbation theory, with the ions held, on the structure from r²SCAN+rVV10", "program": "dft", "known_error": "In our tests of HSE06 on 19 crystals without moments, the electronic permittivity was typically 2% from the measured one, and at worst 35% too low."}, "notes": ["Those differ slightly, which adds to the error of any difference between the runs, and can by itself fail a check.", "The indices and the reflectance, at normal incidence, hold well below the gap and above the vibrations, and the polarisability is by Clausius and Mossotti's relation. A single permittivity is a mean over directions, and the single index and the reflectance follow from the mean electronic permittivity. The principal indices are listed lowest first, and the birefringence is their spread.", "Tensors have x along a and y in the plane of a and b, and a Born tensor is that of the atom at its site's listed position, with a row for each direction of the field. An element's sites are numbered in the structure's order.", "The structure's stability wasn't tested in HSE06.", "The remaining notes are on the crystal's structure and ground state.", "The gap in r²SCAN+rVV10 is typically 20 to 30% too narrow, by our tests."], "caution": "Some of these results are doubtful; see the notes after them.", "structure": {"cell": {"a": 7.008, "b": 4.023, "c": 13.862}, "sites": [["Ba", "4c", 0.2316, 0.25, 0.1272], ["Zn", "4c", 0.2569, 0.25, 0.8617], ["S", "4c", 0.0125, 0.25, 0.7454], ["S", "4c", 0.2553, 0.25, 0.4494]], "relaxed_in": "r²SCAN+rVV10", "starting_structure": "a calculated one from the Open Quantum Materials Database"}, "values": {"electronic_permittivity": 5.06, "refractive_index": 2.25, "principal_refractive_indices": [2.225, 2.241, 2.281], "birefringence": 0.056, "reflectance_below_the_gap": 0.148, "electronic_polarisability_Å3_per_formula_unit": 13.4, "electronic_permittivity_tensor": [[4.95, 0, 0], [0, 5.21, 0], [0, 0, 5.02]], "born_charges_e": [{"site": "Ba", "mean": 2.69, "tensor": [[2.54, 0, 0.07], [0, 2.67, 0], [0.03, 0, 2.87]]}, {"site": "Zn", "mean": 2.12, "tensor": [[2.12, 0, -0.02], [0, 2.27, 0], [-0.03, 0, 1.96]]}, {"site": "S1", "mean": -2.42, "tensor": [[-2.96, 0, -0.54], [0, -1.89, 0], [-0.17, 0, -2.4]]}, {"site": "S2", "mean": -2.39, "tensor": [[-1.69, 0, -0.01], [0, -3.05, 0], [-0.04, 0, -2.43]]}]}, "ground_state": {"method": "r²SCAN+rVV10", "program": "dft", "energy_above_hull_meV_per_atom": 27, "magnetic_order": "none"}, "notes_on_the_results": {"notes": ["The field's k-mesh was a little too coarse. So HSE06's response is corrected by two thirds of the change that r²SCAN shows from that mesh to a converged one, since HSE06's electronic permittivity changed by about that share in our tests. Uncorrected, the mean electronic permittivity is 4.95."]}, "run_times": {"this_property": ["HSE06 single point (16 atoms, 12 k-points): 18 s on 16 vCPUs (Intel Xeon).", "HSE06 DFPT permittivity and Born charges with their ground state (16 atoms, 12 k-points): 21 min on 16 vCPUs (Intel Xeon).", "r²SCAN DFPT permittivity and Born charges with their ground state (16 atoms, 12 k-points): 39 s on 16 vCPUs (AMD EPYC).", "r²SCAN DFPT permittivity and Born charges with their ground state (16 atoms, 48 k-points, further k-points of its own for the field's response): 26 s on 16 vCPUs (AMD EPYC).", "Together these used 6.1 vCPU-hours."]}}